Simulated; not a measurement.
{"formula": "Li2BaCd2Ge2", "space_group": "R-3m", "property": "Seebeck coefficient against doping and temperature", "of": {"carriers": "electrons"}, "method": {"name": "Boltzmann equation at a constant relaxation time, on HSE06's bands with spin–orbit coupling, as our own script fitted them to its levels and r²SCAN's", "program": "The DFT code and BoltzTraP2 26.3.1", "known_error": "In our tests on five undoped semimetals at 300 K, it had the wrong sign in two, and missed the measured coefficients by 8 to 79 μV/K, while it gave another, Fe₂VAl, a false gap of about 1 eV. In later tests with the DFT code on ScAs and WSi₂, whose bands overlap by over 1 eV, it had the right signs, and missed their small coefficients by up to 7 μV/K. Our only test on a doped crystal whose bands overlap by over 0.1 eV in r²SCAN was Cu₃SbSe₄, which is really a semiconductor, and there it missed measured coefficients by up to 370 μV/K. Our checks add no k-points between the lines that a note describes, so a value can occasionally be off by several times what they show, above all where many bands cross near an edge, as in a supercell."}, "notes": ["Each mass is that of one parabolic band with as many electrons and the same conductivity or Seebeck coefficient. Those are of the electrons alone, and count the undoped crystal's own among them.", "The values without an axis are for grains of all orientations side by side.", "While one sign of carrier conducts, the coefficient depends on how the relaxation time changes with energy, and not on its length. The second set of values has scattering in proportion to the density of states, which in doped crystals missed measurements by more, nearly always falling short, and sometimes had the wrong sign. Among undoped semimetals it had the measured sign in CoSi, NbP, NbAs, TaAs and ScAs, but on r²SCAN's bands not in Fe₂VAl.", "Doping only moves the Fermi level in the static crystal's bands, which is crude at 10²¹ per cm³. Phonon drag and polarons are left out, and whether the crystal can be so doped or so heated isn't calculated."], "caution": "Some of these results are doubtful; see the notes after them.", "structure": {"cell": {"a": 4.6, "c": 26.249}, "sites": [["Li", "6c", 0, 0, 0.1429], ["Ba", "3a", 0, 0, 0], ["Cd", "6c", 0, 0, 0.4378], ["Ge", "6c", 0, 0, 0.2474]], "relaxed_in": "r²SCAN", "starting_structure": "a calculated one from the Open Quantum Materials Database"}, "values": {"net_doping_per_cm3": [1e+18, 1e+19, 1e+20, 1e+21], "seebeck_coefficient_microvolt_per_K": {"300 K": [-13, -13, -12, -7], "600 K": [-18, -18, -18, -13], "900 K": [-17, -17, -17, -17]}, "seebeck_coefficient_with_scattering_by_density_of_states_microvolt_per_K": {"300 K": [-22, -22, -21, -10], "600 K": [-20, -20, -21, -20], "900 K": [-15, -15, -17, -24]}, "seebeck_coefficient_by_axis_microvolt_per_K": {"a": {"300 K": [-6, -6, -6, -2], "600 K": [-5, -5, -6, -4], "900 K": [1, 0, 0, -2]}, "c": {"300 K": [-37, -37, -35, -20], "600 K": [-66, -66, -63, -39], "900 K": [-85, -84, -81, -56]}}, "conductivity_over_relaxation_time_1e18_per_ohm_m_s": {"300 K": [140, 140, 140, 160], "600 K": [140, 140, 140, 160], "900 K": [140, 140, 140, 160]}, "conductivity_over_relaxation_time_by_axis_1e18_per_ohm_m_s": {"a": {"300 K": [160, 160, 170, 180], "600 K": [170, 170, 170, 180], "900 K": [170, 170, 170, 170]}, "c": {"300 K": [85, 86, 90, 130], "600 K": [86, 86, 90, 130], "900 K": [87, 87, 91, 130]}}, "undoped_seebeck_coefficient_microvolt_per_K": {"300 K": -13, "600 K": -18, "900 K": -17}, "undoped_seebeck_coefficient_with_scattering_by_density_of_states_microvolt_per_K": {"300 K": -22, "600 K": -19, "900 K": -15}, "undoped_seebeck_coefficient_by_axis_microvolt_per_K": {"a": {"300 K": -6, "600 K": -5, "900 K": 1}, "c": {"300 K": -37, "600 K": -66, "900 K": -85}}, "undoped_conductivity_over_relaxation_time_1e18_per_ohm_m_s": {"300 K": 140, "600 K": 140, "900 K": 140}, "undoped_conductivity_over_relaxation_time_by_axis_1e18_per_ohm_m_s": {"a": {"300 K": 160, "600 K": 170, "900 K": 170}, "c": {"300 K": 85, "600 K": 86, "900 K": 87}}, "undoped_carriers_of_each_sign_per_cm3": {"300 K": 8.2e+20, "600 K": 8.5e+20, "900 K": 9.1e+20}, "fermi_level_above_the_conduction_band_bottom_eV": {"300 K": [0.19, 0.2, 0.21, 0.31], "600 K": [0.2, 0.2, 0.21, 0.32], "900 K": [0.2, 0.2, 0.21, 0.32]}, "conductivity_mass_in_electron_masses": {"300 K": [0.36, 0.36, 0.36, 0.41], "600 K": [0.37, 0.37, 0.38, 0.42], "900 K": [0.39, 0.39, 0.4, 0.44]}, "seebeck_mass_in_electron_masses": {"300 K": [1.3, 1.3, 1.2, 0.91], "600 K": [1.2, 1.2, 1.2, 0.93], "900 K": [1.1, 1.1, 1.1, 0.91]}, "highest_power_factor_over_relaxation_time_1e10_W_per_m_K2_s": {"300 K": null, "600 K": 4.5, "900 K": 5.1}, "doping_at_that_power_factor_per_cm3": {"300 K": null, "600 K": 2e+20, "900 K": 5e+20}, "seebeck_coefficient_at_that_power_factor_microvolt_per_K": {"300 K": null, "600 K": -18, "900 K": -18}, "overlap_of_these_bands_eV": 0.78}, "ground_state": {"method": "r²SCAN", "program": "dft", "energy_above_hull_meV_per_atom": 0, "magnetic_order": "none"}, "notes_on_the_results": {"notes": ["The bands are r²SCAN's, corrected by a fit to HSE06's own levels at 45 k-points. Near the edges the fit misses a point that is left out of it by about 4 meV, on average.", "The bands have an overlap of 0.78 eV, against an overlap of 0.80 eV in r²SCAN with spin–orbit coupling. A narrow gap or an overlap can change much with the method, and these results with it.", "Within 0.3 eV of their bottom, the conduction bands have minima at the zone-boundary point k = (0, 0.5, 1) (3 valleys). Here k is in the reciprocal axes of the conventional cell. Valleys with a barrier of under 15 meV between them count as one. Where two bands cross, the interpolation can make the crossing look like a valley.", "The sums count the calculated bands' states within 1.2 eV of the band edges, with BoltzTraP2's limit on the Fermi function's argument (fd._FD_XMAX) set to 60. For the second set, our script finds the mean squared velocity at each energy in bins of 0.005 meV, on up to eight randomly shifted k-meshes.", "BoltzTraP2 interpolated the bands from 1,567 k-points that symmetry leaves distinct, and misses further points in and around the overlap by about 1 meV. The crystal's lattice planes lie up to 8.7 Å apart, so each k-point near a band edge was put on a line of 16 across the zone, at right angles to those planes. As a check, the sums were repeated with lines of half as many, and with a Fourier series that is smoother from one line to the next, and on a coarser mesh of the interpolated bands, each time with other random shifts. That changes the given tables of Seebeck coefficients and conductivities by 1% or less, with a coefficient's size taken as at least 86 μV/K and at most 500. Any that it changes by over 5%, or doesn't give, is null, as is an axis's coefficient wherever its conductivity is. So is any mass or power factor that rests on one, or itself changes by over 10%, or whose best doping isn't settled.", "If the real crystal has a gap, even HSE06 may leave it too narrow or closed, since the structure was relaxed without one, which can move the bonds that set it.", "The undoped crystal's own electrons and holes change the coefficient by 10 μV/K or more up to 10²¹ per cm³ at 300 K, up to 10²¹ at 600 K and up to 10²¹ at 900 K, and the second set's often at heavier doping and lower temperature too. Those values hang on the overlap, and on giving electrons and holes the same relaxation time.", "The undoped values hang on the overlap, and the coefficient above all on the assumption that electrons and holes have the same relaxation time.", "The highest power factor is sought among the dopings of 10¹⁷ to 10²¹ per cm³ that give the coefficient the carriers' own sign, and leave the Fermi level within 0.5 eV of the overlap. At 600 and 900 K its coefficient is under 100 μV/K in size, so the carriers' own conduction of heat would leave a poor thermoelectric."]}, "run_times": {"this_property": ["r²SCAN+SOC single point with band energies, 11 runs (7 atoms, 392 k-points): from 11 s (bands at 105 k-points) to 37 s (bands at 125 k-points) on 16 vCPUs, summing to 3.7 min.", "Gaussian-process model of a hybrid's correction to the bands, 3 runs: 2 s each on 4 vCPUs (AMD EPYC), summing to 6 s.", "HSE06+SOC single point with band energies, 2 runs (7 atoms, 32 k-points, light settings): 48 s (bands at 16 k-points) and 1.9 min (bands at 21 k-points) on 16 vCPUs.", "r²SCAN+SOC single point with band energies, 6 runs (7 atoms, 392 k-points, bands at 144 k-points): 48 to 63 s each on 16 vCPUs (Intel Xeon), summing to 5.2 min.", "BoltzTraP2, band interpolation and Boltzmann transport, 4 runs (7 atoms, 8 bands): from 42 s to 90 s (both of those: 1,567 irreducible k-points) on 4 vCPUs, summing to 4.7 min.", "BoltzTraP2, band interpolation and search for valleys (7 atoms, 8 bands, 709 irreducible k-points): 29 s on 4 vCPUs (AMD EPYC).", "Together these used 3.5 vCPU-hours."]}}